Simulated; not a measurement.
{"formula": "PbGa2I6", "space_group": "R3", "property": "effective masses", "method": {"name": "r²SCAN+rVV10 without spin–orbit coupling or phonons, as the bare bands' conductivity masses, averaged over each edge's carriers at 300 K", "program": "The DFT code and BoltzTraP2 26.3.1", "known_error": "Without spin–orbit coupling, masses in compounds of Tl, Pb, Bi, Po or At can be far off, and in our tests on two lead chalcogenides were about four times the measured ones or more."}, "notes": ["A carrier's mass is the harmonic mean over directions.", "The distance to the next band is the least at one k-point, among the states within 0.1 eV of the edge.", "Spin–orbit coupling on its heavy atoms can change the masses markedly.", "Coordinates of k are in the reciprocal axes of the conventional cell.", "The remaining notes are on the crystal's structure and ground state.", "Without spin–orbit coupling, the gap in r²SCAN+rVV10 of a halide of Tl or Pb is typically about 10% too narrow.", "With spin–orbit coupling a gap in r²SCAN+rVV10 is usually too narrow, so it needn't be nearer the real one than the gap without."], "caution": "Some of these results are doubtful; see the notes after them.", "structure": {"cell": {"a": 7.385, "c": 23.118}, "sites": [["Pb", "3a", 0, 0, 0], ["Ga", "3a", 0, 0, 0.2811], ["Ga", "3a", 0, 0, 0.3844], ["I", "9b", 0.0009, 0.338, 0.0911], ["I", "9b", 0.0017, 0.6656, 0.9082]], "relaxed_in": "r²SCAN+rVV10", "starting_structure": "a calculated one from the Alexandria database"}, "values": {"electron_mass_mₑ": 0.98, "electron_masses_by_direction_mₑ": {"in the ab plane": 0.69, "along c": 6.3}, "electron_density_of_states_mass_mₑ": 3.7, "effective_density_of_conduction_states_at_300_K_per_cm3": 1.8e+20, "conduction_bottom_at": "near k = (0.35, 0.35, 0.05)", "distance_to_the_next_conduction_band_eV": 0.46, "hole_mass_mₑ": 1.3, "hole_masses_by_direction_mₑ": {"in the ab plane": 2.2, "along c": 0.72}, "hole_density_of_states_mass_mₑ": 1.6, "effective_density_of_valence_states_at_300_K_per_cm3": 5.1e+19, "valence_top_at": "zone-boundary point k = (0, 0, 1.5)", "distance_to_the_next_valence_band_eV": 0.71}, "ground_state": {"method": "r²SCAN+rVV10", "program": "dft", "energy_above_hull_meV_per_atom": 0, "magnetic_order": "none"}, "notes_on_the_results": {"notes": ["HSE06 puts the conduction bottom at zone-boundary point k = (0, 0, 1.5), so the electrons' masses may differ from these."]}, "run_times": {"this_property": ["r²SCAN+rVV10 single point with band energies, 2 runs (9 atoms, 25 k-points): 11 s (bands at 1 k-point) and 52 s (bands at 35 k-points) on 4 vCPUs (Intel Xeon).", "r²SCAN+rVV10 single point with band energies, 4 runs (9 atoms, 25 k-points): from 19 s (bands at 320 k-points) to 52 s (bands at 267 k-points) on 16 vCPUs, summing to 2.1 min.", "BoltzTraP2, band interpolation and Boltzmann transport (9 atoms, 3 bands, 533 irreducible k-points): 4 s on 4 vCPUs (AMD EPYC).", "Together these used 38 vCPU-minutes."]}}